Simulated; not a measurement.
{"formula": "La4RhTe2Se", "space_group": "P2/m", "property": "Bader charges", "method": {"name": "r²SCAN+rVV10, with Bader's analysis of the density", "program": "our DFT code", "known_error": "In our tests on over 100 crystals, our DFT code's and VASP's mean charges of an element differed by 0.01 e in the median, and by about 0.3 e at most, in perchlorates, where our DFT code's match a calculation with all the electrons."}, "notes": ["Sites are numbered by element in the order of the structure's list, and are given only where an element's atoms differ by 0.05 e or more.", "A Bader charge is not an oxidation state: in a salt it's usually smaller, and in an alloy it also counts how the atoms share the space.", "Our own script averages the atoms' charges, and gives any maximum of the density on a bond between two like atoms of a non-metal or metalloid to those atoms.", "Electrons between the atoms, as in an electride, count as an atom's unless the density has a maximum there.", "The values leave out spin–orbit coupling."], "structure": {"cell": {"a": 7.735, "b": 4.297, "c": 7.877, "beta": 109.63}, "sites": [["La", "2m", 0.256, 0, 0.769], ["La", "2n", 0.2162, 0.5, 0.2071], ["Rh", "1a", 0, 0, 0], ["Te", "1f", 0, 0.5, 0.5], ["Te", "1g", 0.5, 0, 0.5], ["Se", "1e", 0.5, 0.5, 0]], "relaxed_in": "r²SCAN+rVV10", "starting_structure": "a calculated one from the Alexandria database"}, "values": {"mean_charges_e": {"La": 1.51, "Rh": -1.94, "Te": -1.33, "Se": -1.45}, "charges_of_unlike_sites_e": {"La1": 1.57, "La2": 1.45, "Te1": -1.36, "Te2": -1.3}, "mean_basin_volumes_Å3": {"La": 23.8, "Rh": 34.1, "Te": 42.0, "Se": 33.1}}, "ground_state": {"method": "r²SCAN+rVV10", "program": "our DFT code", "energy_above_hull_meV_per_atom": 33, "magnetic_order": "none"}, "run_times": {"this_property": ["Our DFT code, r²SCAN+rVV10 single point with Bader charges (8 atoms, 384 k-points): 18 s on 16 vCPUs (AMD EPYC)."]}}